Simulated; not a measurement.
{"formula": "LaY2Ni9", "space_group": "R-3m", "property": "phonon-limited electrical resistivity", "method": {"name": "An attempt at harmonic phonons and their coupling to the electrons by linear response in r²SCAN, without spin–orbit coupling, and then at the Boltzmann equation, whose result our own script scales to the converged plasma energy", "program": "dft", "known_error": "In our tests it gave 0.35 to 1.6 times the measured resistivities of 37 compounds, and typically 0.85 times."}, "notes": ["La and Y are ordered here on sites with like surroundings, over which a real sample may mix them at random. The resistivity is the ordered model's. Scattering by disorder is left out, and can far outweigh the phonons', so the disordered alloy's may be many times higher."], "caution": "Some of these results are doubtful; see the notes after them.", "structure": {"cell": {"a": 4.987, "c": 24.167}, "sites": [["La", "3a", 0, 0, 0], ["Y", "6c", 0, 0, 0.1398], ["Ni", "3b", 0, 0, 0.5], ["Ni", "6c", 0, 0, 0.333], ["Ni", "18h", 0.1661, 0.8339, 0.2505]], "relaxed_in": "r²SCAN", "starting_structure": "a calculated one from the Open Quantum Materials Database"}, "values": {"resistivity_300K_microohm_cm": null}, "ground_state": {"method": "r²SCAN", "program": "dft", "energy_above_hull_meV_per_atom": 5, "magnetic_order": "ferromagnetic"}, "notes_on_the_results": {"notes": ["No value is given. The ground state has moments, which a run in PBEsol didn't keep, and this calculation is of the crystal without them.", "The run's numbers follow all the same. They may be far off.", "The DFT code relaxed the crystal again in r²SCAN, where its volume is 0.2% smaller. Linear response gave its harmonic phonons and their coupling to the electrons, on a mesh that stands for a supercell 14 Å wide. The electrons' smearing of 0.4 eV, with which the phonons were calculated, can hide a weak charge-density wave. For the sums over the Fermi surface, the phonons and their coupling were interpolated onto a much denser mesh.", "By the Boltzmann equation, phonons give a perfect crystal 63.6 μΩ cm at 300 K, as the inverse of its mean conductivity. It is 56.0 in the plane of a and b, and 87.3 along c.", "Carriers, in r²SCAN: a plasma energy of 2.44 eV, 1.24 states per eV per atom at the Fermi level, and a root mean square speed of 0.16 × 10⁶ m/s. The plasma energy is a root mean square over directions. It is 2.59 in the plane of a and b, and 2.11 along c. The density of states is averaged over much less than 0.1 eV, and a mean over that range differs from it.", "Scattering: λ = 0.27, and λ_tr = 0.33 with each collision counted by how much it turns the current. Half of λ_tr comes from phonons under 15.8 meV. The lifetime, by Drude's formula, is 12.9 fs.", "In μΩ cm, the resistivity is 1207 λ_tr over the square of the plasma energy in eV, times 0.96 for how fully 300 K excites the phonons, and times 1.00 for the rest: the current favours the states that scatter least, and the bands change within kT of the Fermi level. With only the temperature and the phonons' excitation changed, as in Ziman's formula, it rises by 0.359% per K at 300 K, and falls to 10.5 μΩ cm at 77 K, where that formula errs high. Half of the resistivity at 77 K comes from phonons under 12.9 meV.", "The mean free path, weighted by the current, is 3.02 nm. A square wire 8 nm wide along the best of three directions at right angles would have 72.6 μΩ cm, if its walls scatter every electron diffusely. Wires in other directions may differ: in our two tests on cubic metals, they gave up to 7% more in NiAl, and about twice as much in ReO₃.", "By Drude's formula, the resistivity is scaled from the plasma energy on the Fermi surface's mesh to the converged one. The mean free path isn't scaled, and its change with the mesh isn't given. With an eighth of the points on the mesh for the Fermi surface, the resistivity comes out 2% lower, and changes by up to 2% along single directions, and the wire's differs by 2%. The density of states on the mesh for the Fermi surface is 7% below the converged one, so λ is probably about as much too low. The figure that is given for the states at the Fermi level is the converged one, and not the mesh's. There were 2 runs, in which the phonons' mesh, the k-points and the Fermi surface's mesh stood for supercells of the following widths. At 14, 28 and 84 Å, the Fermi surface wasn't well resolved, and λ was 0.27. The run at 14, 28 and 112 Å gave this result. The phonons' own mesh wasn't refined. At q = (0, 0, 1.5) and q = (0.5, 0, 0.5) in the reciprocal axes of the cell that is given, where a distortion would double the primitive cell, the phonons are merely interpolated, so an instability there could be missed.", "The Fermi level lies on a narrow peak, where the density of states is 26% above its mean over about 0.2 eV either way. The smeared phonons don't feel that peak, and scattering would wash it out, so λ may be too high. Spin fluctuations are left out, and if they are strong here they would add to the resistivity.", "The remaining notes are on the crystal's structure and ground state.", "DFT often gives a metal weak moments that the real one lacks, so this one's may not be real."]}, "run_times": {"this_property": ["r²SCAN single point, 2 runs (12 atoms): 6 s (64 k-points) and 15 s (500 k-points) on 4 vCPUs (Intel Xeon).", "r²SCAN relaxation (12 atoms, 256 k-points, 5 steps): 32 s on 16 vCPUs (Intel Xeon).", "r²SCAN DFPT electron–phonon coupling with its ground state, Boltzmann resistivity and Eliashberg equations, 2 runs (12 atoms, 128 k-points, 16-point q-mesh): 24 min (3,456-point fine k- and q-mesh) and 27 min (8,192-point fine k- and q-mesh) on 60 vCPUs (Intel Xeon).", "Together these used 51 vCPU-hours."]}}